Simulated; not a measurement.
{"formula": "Na2S", "space_group": "Fm-3m", "property": "a first look at the mean thermal expansion and, from orthorhombic up, each axis's", "method": {"name": "quasi-harmonic phonons in a learned potential, starting from the crystal as relaxed in r²SCAN", "program": "the learned potential PET-OMat", "settings": {"potential": "PET-OMat"}, "run_in": "PET-OMat", "by_quantity": ["bulk modulus: PET-OMat, Reuss's bound at 300 K, on a structure that the potential relaxed and DFT didn't", "Grüneisen parameter, linear thermal expansion: PET-OMat, quasi-harmonic to first order, on a structure that the potential relaxed and DFT didn't, at 300 K", "heat capacity: PET-OMat, quasi-harmonic to first order, at constant pressure, on a structure that the potential relaxed and DFT didn't, at 300 K"], "in_general": "The potential, not DFT, relaxes the crystal, whose phonons are calculated with it pulled and pushed. Grüneisen's relation gives the expansion, at the volume of 0 K. A potential's phonons can change erratically with strain. Which axis expands most is often wrong. The potential gives the forces and stresses. Our own scripts relax the crystal and take its compliance and force constants by finite differences, phonopy interpolates those, and the scripts sum over the modes.", "caveats": ["This first-order formula was chosen here over the full quasi-harmonic one because it matched measured expansions better, and this crystal may have been among those compared."]}, "notes": ["Thermal expansion, quasi-harmonic to first order, in the learned potential PET-OMat, which learned PBE. The potential itself relaxed the crystal, to 23.60 Å³ per atom, and every value here is for that structure, which DFT didn't relax. The phonons are on a dense mesh, with the crystal pulled and pushed a little. It leaves out electrons, spins, defects, melting and other changes of phase, and any anharmonicity beyond the modes' shift with strain."], "values": {"mean_linear_thermal_expansion_at_300_K_by_a_learned_potential_in_10⁻⁶/K": 39.4, "mean_linear_thermal_expansion_from_300_to_1000_K_by_a_learned_potential_in_10⁻⁶/K": null, "mean_Grüneisen_parameter_at_300_K_by_a_learned_potential": 1.84, "thermal_pressure_coefficient_at_300_K_by_a_learned_potential_in_MPa/K": 3.02, "Reuss_bulk_modulus_at_300_K_by_a_learned_potential_in_GPa": "22.8 (and 27.0 at 0 K without vibrations)", "heat_capacity_at_constant_pressure_at_300_K_by_a_learned_potential_in_J/(K·mol_of_atoms)": 25.2, "thermal_expansion_along_a_at_300_K_by_a_learned_potential_in_10⁻⁶/K": 39.4, "thermal_expansion_along_b_at_300_K_by_a_learned_potential_in_10⁻⁶/K": 39.4, "thermal_expansion_along_c_at_300_K_by_a_learned_potential_in_10⁻⁶/K": 39.4}, "structure": {"cell": {"a": 6.511}, "sites": [["Na", "8c", 0.25, 0.25, 0.25], ["S", "4a", 0, 0, 0]], "relaxed_in": "r²SCAN", "starting_structure": "a measured one from the Crystallography Open Database"}, "notes_on_the_results": {"notes": ["At 300 K the mean linear coefficient is 39.4 × 10⁻⁶/K. The mean coefficient is 27.4 at 100 K, 37.1 at 200 K, 40.3 at 400 K and 40.7 at 500 K. By 700 K its mean length has changed by over 1.7%, beyond which this first-order theory isn't trusted. At face value, and if the crystal stays solid, it gives an average of 40.8 from 300 to 1000 K, which isn't counted as a result. The modes and the stiffness are kept as at 0 K, so a real crystal's coefficient usually rises further when hot.", "At 300 K the coefficient is the mean Grüneisen parameter, 1.84, times the heat capacity, 1.64 J/(K cm³), over three times the bulk modulus, 25.5 GPa by Reuss's bound, all at the volume that zero-point motion gives at 0 K. The first two multiply to the thermal pressure coefficient, by which the pressure rises at fixed volume: 3.02 MPa/K.", "The lowest third of the modes, at 101 cm⁻¹ on average and with 75% of their kinetic energy on Na, have a Grüneisen parameter of 1.95, and add 14.4 × 10⁻⁶/K to the mean coefficient. For the middle third (162 cm⁻¹, 74% on Na) those are 1.61 and 11.5, and for the highest (210 cm⁻¹, 51% on Na) 1.96 and 13.6.", "Zero-point motion changes the static crystal's volume by +1.38%, and warming to 300 K by a further +2.55%. That takes the bulk modulus from the static crystal's 27.0 GPa to 22.8. The heat capacity at 300 K is 23.7 J/(K·mol of atoms) at constant volume, and 25.2 at constant pressure."]}, "run_times": {"this_calculation": ["The learned potential PET-OMat, relaxation (3 atoms): 9 s on 4 vCPUs (AMD EPYC).", "The learned potential PET-OMat, relaxation, and quasi-harmonic phonons in supercells (3-atom unit cell): 30 s on 4 vCPUs (AMD EPYC).", "Together these used 2.6 vCPU-minutes."]}}